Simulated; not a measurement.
{"formula": "MgBeSi2P4", "space_group": "I-4", "property": "self-trapping of a carrier as a small polaron", "of": {"carrier": "electron"}, "method": {"name": "r²SCAN supercell at one k-point, searched from several distortions in PBEsol, with the carrier's self-interaction avoided by taking its energy from an orbital of the distorted, neutral cell and its forces from a run with a twentieth of it", "program": "VASP 6.6.1, with our DFT code for the permittivities", "known_error": "In 34 cases in oxides and halides, of which only three were free holes, it agreed with measurement on whether a carrier traps itself."}, "notes": ["A starting distortion around a single atom was calculated for Si and Be, and for no other element.", "Only a few of the crystal's bonds and sites were distorted, so a trap elsewhere isn't ruled out.", "The remaining notes are on the crystal's structure and ground state.", "The gap in r²SCAN is typically 20 to 30% too narrow, by our tests."], "structure": {"cell": {"a": 5.368, "c": 10.417}, "sites": [["Mg", "2a", 0, 0, 0], ["Be", "2c", 0, 0.5, 0.25], ["Si", "2b", 0, 0, 0.5], ["Si", "2d", 0, 0.5, 0.75], ["P", "8g", 0.2288, 0.2354, 0.3657]], "relaxed_in": "r²SCAN", "starting_structure": "a calculated one from the Open Quantum Materials Database"}, "values": {"trapping_energy_eV": 0.0}, "ground_state": {"method": "r²SCAN", "program": "our DFT code", "energy_above_hull_meV_per_atom": 54, "magnetic_order": "none"}, "notes_on_the_results": {"notes": ["The supercell has 48 atoms, and its images lie 10.0 Å apart. In that cell, at one mean-value k-point, away from Γ, VASP relaxed four starting distortions with PBEsol, in which none bound the electron, and then the likeliest of them with r²SCAN. In r²SCAN, at that k-point, the undistorted cell's lowest empty orbital is 38% on P, 35% on Si, 21% on Be and 5% on Mg, counting only what lies within spheres about the atoms, which would miss much of it if it is s-like.", "No self-trapped electron was found. From the likeliest starting structure it spread too far to count as localised in both functionals, even when the forces that it exerts on the atoms were artificially increased. So the trapping energy is given as 0. A large polaron, wider than the cell, isn't ruled out."]}, "run_times": {"this_property": ["Our DFT code, r²SCAN single point (8 atoms, 75 k-points): 4 s on 4 vCPUs (Intel Xeon 6975P-C).", "Our DFT code, r²SCAN DFPT Γ-point phonons, permittivity and Born charges with their ground state (8 atoms, 5×5×5 k-mesh, further k-points of its own for the field's response): 52 s on 4 vCPUs (Intel Xeon 6975P-C).", "pydefect, finite-size charge corrections: 2 s on 4 vCPUs (Intel Xeon)."]}}